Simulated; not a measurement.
{"formula": "Mg6Rh5Bi", "space_group": "Immm", "property": "orbital make-up of the electronic states", "method": {"name": "r²SCAN, with Löwdin's projections of the states", "program": "our DFT code", "known_error": "In our tests on 61 crystals, our DFT code and VASP agreed within 0.05 eV on a centre and 1 point on a share nine times in ten, but another choice of orbitals often changes a share by 10 to 60% of itself, and typically moves a centre by 0.1 eV, or by 0.3 for an early metal's d and 0.7 for a metal's p."}, "notes": ["Our DFT code projects the states on free atoms' orbitals, made orthogonal by Löwdin's method, and our own script averages over energy, so counts and shares are approximate.", "A shell's centre is the mean energy of the middle 80% of its filled states, over all its element's atoms, and its marks are the means around their 10% and 90% points. Its count includes its share of the bonds, so a formally empty shell has one too.", "Energies are from the Fermi level, and states are counted down to −12 eV, or −17 for Bi 6s and Bi 6p. A shell may have gaps between its marks, so its centre is a mean and needn't be a level. Weight in a distant band can pull a mark far out, and the centre too.", "Densities of states are of both spins, and are converged to about 5%, except beside narrow peaks and in dips. Those at the Fermi level are averaged over about 0.1 eV, so beside a steep edge they take in its tail.", "The rest of the states lies in shells that aren't named, such as most elements' outer s, or in no orbital, as between the atoms. Most metals' empty p shells aren't projected on, so their neighbours' counts and shares take in part of that weight.", "These states are calculated without spin–orbit coupling, which would split Bi 6p."], "values": {"filled_shells": {"Rh 4d": {"electrons_per_atom": 8.9, "centre_eV": -2.04, "lower_mark_eV": -3.5, "upper_mark_eV": -1.0}, "Bi 6s": {"electrons_per_atom": 1.8, "centre_eV": -11.86, "lower_mark_eV": -12.4, "upper_mark_eV": -5.5}, "Bi 6p": {"electrons_per_atom": 4.0, "centre_eV": -4.02, "lower_mark_eV": -6.0, "upper_mark_eV": -0.9}}, "states_at_the_fermi_level_per_eV_per_atom": 0.3, "mean_states_per_eV_per_atom_in_ranges_from_the_fermi_level": {"−1.5 to 0 eV": 0.96, "−0.3 to 0 eV": 0.34, "0 to 0.3 eV": 0.24, "0 to 1.5 eV": 0.35}, "shares_at_the_fermi_level_percent": {"Rh 4d": 59, "Bi 6p": 14, "Bi 6s": 1, "the rest": 27}, "states_at_the_fermi_level_per_eV_per_atom_of_its_element": {"Rh 4d": 0.42, "Bi 6s": 0.042, "Bi 6p": 0.49}}, "structure": {"cell": {"a": 4.409, "b": 6.711, "c": 12.987}, "sites": [["Mg", "4g", 0, 0.2095, 0], ["Mg", "8l", 0, 0.2744, 0.3232], ["Rh", "2b", 0, 0.5, 0.5], ["Rh", "4i", 0, 0, 0.173], ["Rh", "4j", 0.5, 0, 0.347], ["Bi", "2c", 0.5, 0.5, 0]], "relaxed_in": "r²SCAN", "starting_structure": "a calculated one from the Alexandria database"}, "ground_state": {"method": "r²SCAN", "program": "our DFT code", "energy_above_hull_meV_per_atom": 42, "magnetic_order": "none"}, "notes_on_the_results": {"notes": ["Within 1.5 eV of the Fermi level the density of states, per eV and atom and averaged over about 0.1 eV, is highest (2.21) at −1.30 eV. It stays above half of that from −2.33 to −0.98 eV, which reaches beyond those 1.5 eV. Within 1.5 eV of the Fermi level it is lowest (0.23) at +0.20 eV."]}, "run_times": {"this_property": ["Our DFT code, r²SCAN single point with density of states (12 atoms, 9×9×9 k-mesh, 16×16×16 k-mesh for the density of states): 46 s on 16 vCPUs (AMD EPYC)."]}}